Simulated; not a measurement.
{"formula": "Y3NbAl8", "space_group": "R3m", "property": "orbital make-up of the electronic states", "method": {"name": "r²SCAN, with Löwdin's projections of the states", "program": "our DFT code", "known_error": "In our tests on 61 crystals, our DFT code and VASP agreed within 0.05 eV on a centre and 1 point on a share nine times in ten, but another choice of orbitals often changes a share by 10 to 60% of itself, and typically moves a centre by 0.1 eV, or by 0.3 for an early metal's d and 0.7 for a metal's p."}, "notes": ["Our DFT code projects the states on free atoms' orbitals, made orthogonal by Löwdin's method, and our own script averages over energy, so counts and shares are approximate.", "A shell's centre is the mean energy of the middle 80% of its filled states, over all its element's atoms, and its marks are the means around their 10% and 90% points. Its count includes its share of the bonds, so a formally empty shell has one too.", "Energies are from the Fermi level, and states are counted down to −17 eV. A shell may have gaps between its marks, so its centre is a mean and needn't be a level. Weight in a distant band can pull a mark far out, and the centre too.", "Densities of states are of both spins, and are converged to about 5%, except beside narrow peaks and in dips. Those at the Fermi level are averaged over about 0.1 eV, so beside a steep edge they take in its tail.", "The rest of the states lies in shells that aren't named, such as most elements' outer s, or in no orbital, as between the atoms. Most metals' empty p shells aren't projected on, so their neighbours' counts and shares take in part of that weight.", "The d shell of Y is wide enough to take in part of the neighbours' states, so its weight in the filled states and at the Fermi level can be too high."], "values": {"filled_shells": {"Y 4d": {"electrons_per_atom": 2.3, "centre_eV": -2.0, "lower_mark_eV": -5.5, "upper_mark_eV": -0.3}, "Nb 4d": {"electrons_per_atom": 4.3, "centre_eV": -1.53, "lower_mark_eV": -4.1, "upper_mark_eV": -0.4}, "Al 3p": {"electrons_per_atom": 2.2, "centre_eV": -3.4, "lower_mark_eV": -7.5, "upper_mark_eV": -0.9}}, "states_at_the_fermi_level_per_eV_per_atom": 0.39, "mean_states_per_eV_per_atom_in_ranges_from_the_fermi_level": {"−1.5 to 0 eV": 0.55, "−0.3 to 0 eV": 0.36, "0 to 0.3 eV": 0.32, "0 to 1.5 eV": 0.51}, "shares_at_the_fermi_level_percent": {"Y 4d": 42, "Nb 4d": 27, "Al 3p": 20, "the rest": 11}, "states_at_the_fermi_level_per_eV_per_atom_of_its_element": {"Y 4d": 0.65, "Nb 4d": 1.24, "Al 3p": 0.12}}, "structure": {"cell": {"a": 5.432, "c": 26.72}, "sites": [["Y", "3a", 0, 0, 0], ["Y", "3a", 0, 0, 0.1261], ["Y", "3a", 0, 0, 0.5034], ["Nb", "3a", 0, 0, 0.6262], ["Al", "3a", 0, 0, 0.3136], ["Al", "3a", 0, 0, 0.8141], ["Al", "9b", 0.1662, 0.8338, 0.8997], ["Al", "9b", 0.1676, 0.8324, 0.3945]], "relaxed_in": "r²SCAN", "starting_structure": "a calculated one from the Alexandria database"}, "ground_state": {"method": "r²SCAN", "program": "our DFT code", "energy_above_hull_meV_per_atom": 61, "magnetic_order": "none"}, "notes_on_the_results": {"notes": ["Within 1.5 eV of the Fermi level the density of states, per eV and atom and averaged over about 0.1 eV, is highest (0.78) at +1.15 eV. Within 1.5 eV of the Fermi level it is lowest (0.28) at +0.15 eV."]}, "run_times": {"this_property": ["Our DFT code, r²SCAN single point with density of states (12 atoms, 8×8×8 k-mesh, 14×14×14 k-mesh for the density of states): 48 s on 16 vCPUs (AMD EPYC)."]}}